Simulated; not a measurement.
{"formula": "Sb2Se3", "space_group": "Pnma", "property": "a dopant's or impurity's charge states, levels and formation energy", "of": {"defect": "Li on Sb's site", "site": ["Sb", "4c", 0.0304, 0.25, 0.171]}, "series": ["Guests on Sb's site in Sb2Se3 (Pnma)", "Li on Sb's site in different crystals"], "results": {"r²SCAN+rVV10": {"method": {"name": "r²SCAN+rVV10 supercell at one k-point, searched from several starting structures in PBEsol, corrected for its size, and set against HSE06's band edges, with the energies of the states that are stable or nearly so from a larger supercell of 120 atoms at four k-points", "program": "VASP 6.6.1 for the supercells and the alignment of the band edges, and our DFT code for the host's permittivities, gap in HSE06 and competing phases, with our own scripts for the search, the relaxations and the size correction", "known_error": "As it's run here, against 16 measured levels of s and p elements on a site (12 in Si or Ge), this method was 0.09 eV off on average, or 7% of the gap (34% at worst), where guessing mid-gap is 31% off. That passed our mark. It gave no value for 2 more. The tests of the method as it's run here weren't blind: the calculation, and our rules for which values count, were refined after results on those cases had been seen, though nothing was fitted to them. Formation energies were checked only for 8 interstitial 3d metals in Si, and were 0.43 eV (16%) from measured ones on average, and mostly too low.", "formation_energies": "They are VASP's, all raised by 0.03 eV, which is our DFT code's difference from it on single points at a charge of −2, each with its own elements. That is because VASP's PAW files here are lighter."}, "values": {"host_band_gap_in_HSE06_eV": 1.41, "stable_charges": [0, -2], "further_charges_may_be_stable": true, "transition_levels": [{"charges": "0/-2", "above_valence_band_eV": 0.37, "below_conduction_band_eV": 1.04}], "formation_energy_with_fermi_level_at_valence_band_top_eV": {"0": 0.81, "-1": 1.52, "-2": 1.56}, "formation_energy_with_fermi_level_in_mid_gap_eV": 0.14, "growth_for_these_energies": {"favours_the_defect": "most", "chemical_potentials_from_elements_at_0_K_eV": {"Li": -2.17}, "in_equilibrium_with": ["solid SbSe₂ (structure by analogy)", "solid Li₃Sb₁₁Se₁₈ (structure by analogy)"]}}, "bader_charges": {"method": "Bader's partition of r²SCAN+rVV10's density in our DFT code, on VASP's structures and spins, in units of e. They are usually much smaller than formal charges.", "by_the_cell's_charge": {"0": {"guest": 0.9, "atom_that_it_replaces": 1.01, "nearest_neighbours": [{"element": "Se", "count": 5, "mean_charge": -0.65, "in_the_perfect_crystal": -0.68}]}, "−2": {"guest": 0.9, "atom_that_it_replaces": 1.01, "nearest_neighbours": [{"element": "Se", "count": 4, "mean_charge": -0.83, "in_the_perfect_crystal": -0.67}]}}}, "second_code": {"method": "Our DFT code repeated the stable states in r²SCAN+rVV10 as single points on VASP's structures and spins, with its own PAW files and its own energies of the elements. It then searched each for a lower electronic state, with the spin free and the atoms held. The structures, the band edges, any change in a larger supercell and any hydrogen-like estimate are taken from the first calculation, so those aren't checked.", "levels_above_valence_band": {"(0/−2)": {"VASP_eV": 0.37, "dft_eV": 0.38, "difference_as_percent_of_the_gap": 0.9}}, "formation_energy_from_the_elements_in_mid_gap": {"VASP_eV": -1.34, "dft_eV": -1.32, "difference_as_percent": 1.9}, "search_by_charge": {"0": "It found no state more than 0.05 eV lower.", "−2": "It found no state more than 0.05 eV lower."}}}, "HSE06": {"method": {"name": "HSE06 supercell at one k-point, with the atoms relaxed from where r²SCAN+rVV10 left them after a search in PBEsol, and corrected for its size, with r²SCAN+rVV10's changes of energy in a larger supercell of 120 atoms at four k-points", "program": "Our DFT code, after the semilocal runs in VASP 6.6.1, with our own scripts for the search, the relaxations and the size correction", "known_error": "As it's run here, against 18 measured levels of s and p elements on a site (13 in Si or Ge), this method was 0.08 eV off on average, or 9% of the gap (36% at worst), and mostly too high, where guessing mid-gap is 32% off. That passed our mark. The tests of the method as it's run here weren't blind: the calculation, and our rules for which values count, were refined after results on those cases had been seen, though nothing was fitted to them."}, "values": {"host_band_gap_eV": 1.44, "stable_charges": [0, -2], "further_charges_may_be_stable": true, "transition_levels": [{"charges": "0/-2", "above_valence_band_eV": 0.45, "below_conduction_band_eV": 1.0}]}}, "DD-RSH-CAM": {"method": {"name": "DD-RSH-CAM supercell at one k-point, with the atoms relaxed from where r²SCAN+rVV10 left them after a search in PBEsol, and corrected for its size, with r²SCAN+rVV10's changes of energy in a larger supercell of 120 atoms at four k-points", "program": "Our DFT code, after the semilocal runs in VASP 6.6.1, with our own scripts for the search, the relaxations and the size correction", "known_error": "As it's run here, against 16 measured levels of s and p elements on a site (13 in Si or Ge), this method was 0.10 eV off on average, or 10% of the gap (42% at worst), and mostly too high, where guessing mid-gap is 31% off. That passed our mark. It gave no value for 2 more. The tests of the method as it's run here weren't blind: the calculation, and our rules for which values count, were refined after results on those cases had been seen, though nothing was fitted to them."}, "values": {"host_band_gap_eV": 1.37, "stable_charges": [0, -2], "further_charges_may_be_stable": true, "transition_levels": [{"charges": "0/-2", "above_valence_band_eV": 0.4, "below_conduction_band_eV": 0.97}]}}}, "formation_energy_from_the_elements_in_mid_gap": {"about": "The guest comes from its element at 0 K, and any atom that it replaces returns to its own, so no compound limits their chemical potentials. The Fermi level is in the middle of HSE06's gap, and each method has its own lowest charge there. The elements have r²SCAN's structures and magnetic orders in each method, but for weak moments and moves worth under 0.05 eV, and any change that r²SCAN found in a larger supercell is added in each. Unless it's noted otherwise, the r²SCAN and rev-vdW-DF2 values are VASP's, shifted by our DFT code's difference from it on single points in r²SCAN. The HSE06 value comes from the same code and supercells as its levels, with no dispersion forces. The rev-vdW-DF2 value comes from single points in VASP on r²SCAN's structures and spins, at each charge within 0.5 eV of the lowest in r²SCAN. HSE06's and rev-vdW-DF2's formation energies haven't been checked against measurements.", "r²SCAN+rVV10": {"program": "VASP, shifted towards our DFT code", "charge": -2, "energy_eV": -1.32}, "HSE06": {"program": "our DFT code", "charge": -2, "energy_eV": -1.3, "by_charge_with_fermi_level_at_valence_band_top_eV": {"0": -0.75, "−2": 0.14}}, "rev-vdW-DF2": {"program": "VASP, shifted towards our DFT code", "charge": -2, "energy_eV": -1.08}, "agreement": {"on_the_sign": "they agree", "spread_eV": 0.24, "spread_as_percent_of_the_mean_size": 19}}, "explaining_quantities": {"about": "These are for the first supercell, and the charges that came out stable, except those whose energy is only an estimate. Each functional relaxes from the last one's structure, and stops once it's predicted to gain under 8 meV more (16 in r²SCAN, after its first step), so distances may be a few hundredths of an Å off its own minimum, or still the last one's. One k-point can split bonds that should be equal, by as much as 6% for a soft centre in a narrow gap, and so a splitting of that size doesn't show a real distortion. A guest's move off its site may be false too. Orbitals are Kohn–Sham ones at the supercell's one k-point, which misses the band edges, and count from that functional's own valence-band top with no correction for the cell's charge, so they aren't transition levels. The nearest atoms needn't all be bonded.", "host_band_edges_on_r²SCAN+rVV10's_structure_with_the_mean_potentials_aligned": {"r²SCAN+rVV10": {"valence_band_top_eV": 0.0, "conduction_band_bottom_eV": 1.09}, "HSE06": {"valence_band_top_eV": -0.21, "conduction_band_bottom_eV": 1.21}}, "host_static_permittivity_in_r²SCAN_principal_values": [12.8, 101.4, 108.6], "r²SCAN+rVV10": {"moments_and_shares": "within VASP's atomic spheres", "nearest_atoms_of_the_replaced_atom_Å": {"Se": [2.67, 2.68, 2.69, 3.2, 3.22, 3.25]}, "by_charge": {"0": {"nearest_atoms_Å": {"Se": [2.6, 2.65, 2.83, 2.86, 2.95, 3.54]}, "guest_off_its_site_Å": 0.44, "largest_move_of_a_host_atom_Å": 0.7, "the_cell's_moment_μB": 0, "highest_filled_orbital": {"eV": -0.14, "percent_on_the_guest": 0}, "lowest_empty_orbital": {"eV": 1.13, "percent_on_the_guest": 0}}, "-2": {"nearest_atoms_Å": {"Se": [2.61, 2.65, 2.67, 2.77, 3.69, 3.7]}, "guest_off_its_site_Å": 0.53, "largest_move_of_a_host_atom_Å": 0.27, "the_cell's_moment_μB": 0, "highest_filled_orbital": {"eV": 0.0, "percent_on_the_guest": 0}, "lowest_empty_orbital": {"eV": 1.4, "percent_on_the_guest": 0}}}}, "HSE06": {"moments_and_shares": "Hirshfeld's and Voronoi's, in our DFT code", "nearest_atoms_of_the_replaced_atom_Å": {"Se": [2.64, 2.66, 2.67, 3.21, 3.25, 3.26]}, "by_charge": {"0": {"nearest_atoms_Å": {"Se": [2.59, 2.62, 2.81, 2.87, 2.96, 3.56]}, "guest_off_its_site_Å": 0.44, "largest_move_of_a_host_atom_Å": 0.7, "the_cell's_moment_μB": 0, "highest_filled_orbital": {"eV": -0.14, "percent_on_the_guest": 0}, "lowest_empty_orbital": {"eV": 1.63, "percent_on_the_guest": 0}}, "-2": {"nearest_atoms_Å": {"Se": [2.6, 2.62, 2.65, 2.8, 3.74, 3.75]}, "guest_off_its_site_Å": 0.55, "largest_move_of_a_host_atom_Å": 0.27, "the_cell's_moment_μB": 0, "highest_filled_orbital": {"eV": 0.01, "percent_on_the_guest": 0}, "lowest_empty_orbital": {"eV": 1.79, "percent_on_the_guest": 0}}}}, "DD-RSH-CAM": {"moments_and_shares": "Hirshfeld's and Voronoi's, in our DFT code", "nearest_atoms_of_the_replaced_atom_Å": {"Se": [2.66, 2.67, 2.68, 3.2, 3.25, 3.25]}, "by_charge": {"0": {"nearest_atoms_Å": {"Se": [2.59, 2.63, 2.82, 2.86, 2.95, 3.55]}, "guest_off_its_site_Å": 0.44, "largest_move_of_a_host_atom_Å": 0.72, "the_cell's_moment_μB": 0, "highest_filled_orbital": {"eV": -0.14, "percent_on_the_guest": 0}, "lowest_empty_orbital": {"eV": 1.53, "percent_on_the_guest": 0}}, "-2": {"nearest_atoms_Å": {"Se": [2.6, 2.62, 2.65, 2.78, 3.73, 3.74]}, "guest_off_its_site_Å": 0.55, "largest_move_of_a_host_atom_Å": 0.27, "the_cell's_moment_μB": 0, "highest_filled_orbital": {"eV": 0.0, "percent_on_the_guest": 0}, "lowest_empty_orbital": {"eV": 1.72, "percent_on_the_guest": 0}}}}}, "structure": {"host": {"relaxed_in": "r²SCAN+rVV10", "relaxed_by": "our DFT code", "cell": {"a": 12.011, "b": 3.989, "c": 11.609}, "sites": [["Sb", "4c", 0.0304, 0.25, 0.171], ["Sb", "4c", 0.3552, 0.25, 0.9615], ["Se", "4c", 0.0531, 0.25, 0.6286], ["Se", "4c", 0.2104, 0.25, 0.3061], ["Se", "4c", 0.3721, 0.25, 0.5542]], "starting_structure": "a measured one from the Crystallography Open Database"}, "defect_in_r²SCAN+rVV10": {"supercell_vectors_Å": [[0.0, 0.0, -11.609], [0.0, -11.966, 0.0], [-12.011, 0.0, 0.0]], "the_16_nearest_atoms_from_the_guest_by_charge_Å": {"0": [["Se", 1.47, 2.03, -0.71], ["Se", 1.35, -1.83, -1.36], ["Se", 2.36, 0.93, 1.24], ["Se", -0.93, -1.46, 2.28], ["Se", -1.6, 0.4, -2.45], ["Se", -0.84, 2.43, 2.44], ["Se", -3.64, 0.45, 0.3], ["Sb", 0.12, -3.69, -0.1], ["Sb", 1.39, -1.66, 3.34], ["Sb", -0.42, -1.57, -3.73], ["Sb", 0.16, 4.27, 0.25], ["Sb", 1.56, 2.45, 3.44], ["Se", 2.25, -3.61, 1.62], ["Sb", -0.54, 2.34, -4.04], ["Se", -1.73, -3.6, -2.53], ["Sb", 4.09, 0.45, -2.36]], "-2": [["Se", 1.04, 2.17, -1.02], ["Se", 1.02, -2.21, -1.03], ["Se", 1.78, 0.01, 1.99], ["Se", -1.97, 0.03, -1.94], ["Se", -1.28, -1.97, 2.85], ["Se", -1.27, 2.0, 2.85], ["Sb", -0.21, 3.95, 0.36], ["Sb", -0.22, -3.98, 0.35], ["Sb", -0.89, -1.97, -3.4], ["Sb", -0.9, 2.03, -3.39], ["Se", -4.1, 0.02, 0.74], ["Sb", 3.69, 0.0, -1.97], ["Sb", 1.15, -1.92, 3.75], ["Sb", 1.15, 1.91, 3.77], ["Se", 1.89, -3.99, 2.04], ["Se", 1.89, 4.0, 2.06]]}}}, "notes": {"on all the methods": ["Charges from 0 to −2 were calculated, in a supercell of 60 atoms whose images lie 11.6 Å apart. There, at one mean-value k-point, away from Γ, VASP relaxed 62 defect structures with PBEsol, and then, with r²SCAN+rVV10, the best at each charge that the defect held. A relaxation stops, often at its first step in the second functional, once it is predicted to gain under 4 meV more in the first or 8 meV in the second (16 after its first step), and that gain is counted. One that runs out of steps may have up to 50 meV left. The size correction (after Kumagai and Oba) uses a static permittivity of 13 to 109 by axis. Of the structures in PBEsol, 20 began from random distortions on the reported site, at charges of 0, −1 and −2. Where PBEsol left other forms near the best there, the lowest few were relaxed in r²SCAN+rVV10 too. Last, four in PBEsol began from the best structure of a nearby charge. That stage found no clearly lower state that is counted. Each of two sites of Sb had its own search through the charges. The numbers here are for the site Sb1, on which the defect costs least in r²SCAN+rVV10, to within 0.05 eV, at a charge of 0.", "No run was made at a positive charge, since the search stops where PBEsol shows no level of the defect's own for more holes, so such a state isn't ruled out.", "The levels on the other site are only for information, and are from r²SCAN+rVV10's energies in the first supercell, counted from HSE06's valence-band top. On Sb2 it costs 0.12 eV more in mid-gap, and has (0/−2) at 0.34 eV.", "This Li has no valence electron left to give once the defect's charge is −2, so at 0 the further holes are on the host's atoms.", "Only the nearest neighbours are listed, so longer bonds may be left out.", "An element's sites are numbered in the order in which the structure lists them.", "Every value leaves out spin–orbit coupling, which in r²SCAN+rVV10 narrows the host's gap by 0.09 eV (8%).", "The host was relaxed with its symmetry kept. On a coarser k-mesh that both codes took, VASP's gap with the supercell's PAW files differs from our DFT code's in HSE06 by −0.030 eV (−2.1%), and in DD-RSH-CAM by −0.054 eV (−4.0%). The conduction-band bottom is set by our DFT code's gap, so depths below it from VASP's cells would change by as much against VASP's own.", "DD-RSH-CAM's share of exact exchange comes from the electronic permittivity in r²SCAN, and wasn't made self-consistent. Fitted to the screening in the random-phase approximation on r²SCAN's bands, its inverse range is 1.19 Å⁻¹.", "The search can still miss a lower structure. In 91 settled defects of a random sample, twelve further random starting structures at each charge that they held lowered the least energy at some Fermi level by over 0.1 eV in 11, in r²SCAN's first supercell. The median of those falls was 0.4 eV (17% of the gap), and the largest 1.9 eV. Counting unstable charges too, 27 of 424 states fell by over 0.1 eV. This record's values include no such further random structures.", "To scale any error here, 0.1 eV is 7.1% of this crystal's gap in HSE06. The tests and other runs of ours that the methods' notes cite mostly used earlier builds of the programs."], "on r²SCAN+rVV10": ["Aligned by the mean electrostatic potential, HSE06's valence-band top lies 0.21 eV below r²SCAN+rVV10's, and its conduction-band bottom 0.12 eV above r²SCAN+rVV10's, whose gap is 1.09 eV with the supercell's settings. Unless it is said below, a deep level stays put while those edges move, so its depth changes by that edge's shift.", "With r²SCAN+rVV10, VASP also relaxed the states that are stable or nearly so in a larger supercell, of 120 atoms whose images lie 16.7 Å apart, and corrected them likewise. That changed their energies by −0.02 eV at 0, −0.03 eV at −1 and +0.01 eV at −2. In that cell they and the perfect crystal were last relaxed with four k-points in place of one, which by itself changed their energies by up to 0.02 eV, except that a state with a trapped or a widely spread carrier kept one, and takes that change from a state without it. The results include those changes, while the structures and the relaxation that follows a capture are the first cell's. Any other charge takes the change of the nearest one that was repeated. Counting from the valence-band top, the first cell alone gave (0/−2) at 0.35 eV.", "The level (0/−2) takes more than one electron at once (negative U), and there the charge −1 lies 0.34 eV higher.", "At a charge of −2, it has 4 Se at 2.61 to 2.77 Å, where Sb had 6 Se at 2.67 to 3.23 Å (of which 2 Se are now 3.70 Å away), and lies 0.5 Å off the site. At a charge of 0, it has 5 Se at 2.60 to 2.95 Å, where Sb had 6 Se at 2.67 to 3.23 Å (of which 1 Se is now 3.54 Å away), and lies 0.4 Å off the site, and 2 Se atoms have moved 0.6 to 0.7 Å off their sites, and two Se have formed a bond of 2.41 Å.", "The following capture's numbers are only for information, and aren't settled, since a carrier has a wide orbital, which so small a cell confines. At a charge of −1 the defect can capture a hole from the valence-band top, which frees 0.71 eV. The atoms then move, by 13.4 amu^½ Å in mass-weighted distance. Any error in HSE06's gap passes into these energies. This capture is at the level (0/−1), 0.71 eV above the valence-band top and 0.70 eV below the conduction-band bottom. That isn't among the levels above, since the state at a charge of −1 misses being stable by 0.34 eV where it comes nearest. In that state, with one unpaired electron, it has 4 Se at 2.60 to 2.74 Å, where Sb had 6 Se at 2.67 to 3.23 Å (of which 2 Se are now 3.74 Å away), and lies 0.6 Å off the site.", "With the Fermi level less than 0.63 eV below the conduction-band bottom its energy is below zero, so it would form until it had pushed the Fermi level back.", "The chemical potentials rest on energies at 0 K in r²SCAN+rVV10, by our DFT code, of the elements, the host and any competing phases, each relaxed within its symmetry and searched for lower magnetic states in small cells. Those phases were picked from lists of known and predicted crystals by earlier calculations and learned potentials' estimates, so one may have been missed. Unmeasured cells that seem to be only the host with a little of the guest weren't counted.", "The potentials depend on a compound of which our lists have no measured structure. If it isn't really so stable, the defect would usually cost less."], "on HSE06": ["Our DFT code then relaxed the perfect cell and three of the defect's structures in HSE06, on the same lattice but without dispersion forces. The perfect cell's atoms moved by up to 0.03 Å, which gained 0.14 eV, and the defect's structures were given the same moves beforehand. The valence-band top and the gap of 1.44 eV are HSE06's by our DFT code for the crystal's own cell, whose atoms were relaxed likewise, but on a k-mesh and with its symmetry kept. That widened the gap by 0.03 eV.", "At each structure's end our DFT code searched for a lower electronic state, with the net spin free. The atoms were held in that search, so it can miss a state that is lower only once they have moved. For the states that count it found none more than 0.03 eV lower.", "With r²SCAN+rVV10, VASP also relaxed the states that are stable or nearly so in a larger supercell, of 120 atoms whose images lie 16.7 Å apart, and corrected them likewise. That changed their energies by −0.02 eV at 0, −0.03 eV at −1 and +0.01 eV at −2. In that cell they and the perfect crystal were last relaxed with four k-points in place of one, which by itself changed their energies by up to 0.02 eV, except that a state with a trapped or a widely spread carrier kept one, and takes that change from a state without it. HSE06 wasn't run in that cell, and its energies at those charges are given the same changes. Any other charge takes the change of the nearest one that was repeated.", "As the Fermi level rises through the gap, the defect's charge goes from 0 to −2. (0/−2) lies 0.45 eV above the valence-band top and 1.00 eV below the conduction-band bottom. It takes more than one electron at once (negative U), and there the charge −1 lies 0.29 eV higher. No positive state was found to be stable in the gap.", "Counting from the valence-band top, the study from r²SCAN+rVV10's energies, in HSE06's gap of 1.41 eV on r²SCAN's structure, has (0/−2) at 0.37 eV.", "At a charge of −2, it has 4 Se at 2.60 to 2.80 Å, where Sb had 3 Se at 2.64 to 2.67 Å, and lies 0.6 Å off the site. At a charge of 0, it has 5 Se at 2.59 to 2.96 Å, where Sb had 3 Se at 2.64 to 2.67 Å, and lies 0.4 Å off the site, and 2 Se atoms have moved 0.7 Å off their sites, and two Se have formed a bond of 2.38 Å.", "The defect's own relaxation in HSE06 gained 0.03 eV at 0, 0.02 eV at −1 and 0.02 eV at −2.", "The following capture's numbers are only for information, and aren't settled, since one of its two states isn't counted as stable. At a charge of −1 the defect can capture a hole from the valence-band top, which frees 0.74 eV. The atoms then move, by 13.6 amu^½ Å in mass-weighted distance, and give 0.80 eV to phonons, which is more than that, so it gives off no light. Of that relaxation, 0.06 eV is the correction for the cell's size, mostly for the ions' polarisation beyond it. The motion and its forces are only those within the cell. Any error in HSE06's gap passes into these energies. So this capture's relaxation probably includes a step from one well to another, which one pair of parabolas doesn't describe, and no phonon energy, Huang–Rhys factor, barrier or width is given. This capture is at the level (0/−1), 0.74 eV above the valence-band top and 0.70 eV below the conduction-band bottom. That isn't among the levels above, since the state at a charge of −1 misses being stable by 0.29 eV where it comes nearest. In that state, with one unpaired electron, it has 4 Se at 2.59 to 2.77 Å, where Sb had 3 Se at 2.64 to 2.67 Å, and lies 0.6 Å off the site."], "on DD-RSH-CAM": ["Our DFT code then relaxed the perfect cell and three of the defect's structures in DD-RSH-CAM, on the same lattice but without dispersion forces. The perfect cell's atoms moved by up to 0.03 Å, which gained 0.07 eV, and the defect's structures were given the same moves beforehand. The valence-band top and the gap of 1.37 eV are DD-RSH-CAM's by our DFT code for the crystal's own cell, whose atoms were relaxed likewise, but on a k-mesh and with its symmetry kept. That widened the gap by 0.02 eV. DD-RSH-CAM's share of exact exchange falls from 100% at short range to 7% at long range, which is the inverse of the crystal's electronic permittivity, and is half way between at 0.4 Å.", "At each structure's end our DFT code searched for a lower electronic state, with the net spin free. The atoms were held in that search, so it can miss a state that is lower only once they have moved. For the states that count it found none more than 0.03 eV lower.", "With r²SCAN+rVV10, VASP also relaxed the states that are stable or nearly so in a larger supercell, of 120 atoms whose images lie 16.7 Å apart, and corrected them likewise. That changed their energies by −0.02 eV at 0, −0.03 eV at −1 and +0.01 eV at −2. In that cell they and the perfect crystal were last relaxed with four k-points in place of one, which by itself changed their energies by up to 0.02 eV, except that a state with a trapped or a widely spread carrier kept one, and takes that change from a state without it. DD-RSH-CAM wasn't run in that cell, and its energies at those charges are given the same changes. Any other charge takes the change of the nearest one that was repeated.", "As the Fermi level rises through the gap, the defect's charge goes from 0 to −2. (0/−2) lies 0.40 eV above the valence-band top and 0.97 eV below the conduction-band bottom. It takes more than one electron at once (negative U), and there the charge −1 lies 0.24 eV higher. No positive state was found to be stable in the gap.", "Counting from the valence-band top, the study from r²SCAN+rVV10's energies, in HSE06's gap of 1.4 eV, has (0/−2) at 0.37 eV. That puts (0/−2) 1.04 eV below HSE06's conduction-band bottom.", "At a charge of −2, it has 4 Se at 2.60 to 2.78 Å, where Sb had 5 Se at 2.65 to 3.23 Å (of which 2 Se are now 3.73 Å away), and lies 0.6 Å off the site. At a charge of 0, it has 5 Se at 2.59 to 2.95 Å, where Sb had 5 Se at 2.65 to 3.23 Å (of which 1 Se is now 3.55 Å away), and lies 0.4 Å off the site, and 2 Se atoms have moved 0.7 Å off their sites, and two Se have formed a bond of 2.38 Å.", "The defect's own relaxation in DD-RSH-CAM gained 0.02 eV at 0, 0.01 eV at −1 and 0.01 eV at −2.", "The following capture's numbers are only for information, and aren't settled, since one of its two states isn't counted as stable. At a charge of 0 the defect can capture an electron from the conduction-band bottom, which frees 0.73 eV. The atoms then move, by 13.6 amu^½ Å in mass-weighted distance, and give 0.87 eV to phonons, which is more than that, so it gives off no light. Of that relaxation, 0.08 eV is the correction for the cell's size, mostly for the ions' polarisation beyond it. The motion and its forces are only those within the cell. By the forces that set off that motion, the phonons' mean energy is 10 meV, and so the Huang–Rhys factor is 89. The two states' parabolas cross 0.01 eV up, which is the classical barrier to capture without light. Any error in DD-RSH-CAM's gap passes into these energies. This capture is at the level (0/−1), 0.64 eV above the valence-band top and 0.73 eV below the conduction-band bottom. That isn't among the levels above, since the state at a charge of −1 misses being stable by 0.24 eV where it comes nearest. In that state, with one unpaired electron, it has 4 Se at 2.59 to 2.75 Å, where Sb had 5 Se at 2.65 to 3.23 Å (of which 2 Se are now 3.75 Å away), and lies 0.6 Å off the site."]}, "run_times": ["HSE06 single point, with a search for lower states, in our DFT code, 2 runs (60 atoms): 176 to 978 s each on 8 vCPUs (Intel Xeon).", "HSE06 relaxation, with a search for lower states, in our DFT code, 4 runs (60 atoms): 535 to 1,445 s each on 8 vCPUs (AMD EPYC, Intel Xeon).", "HSE06 band edges of the host in our DFT code (20 atoms): 21 s on 16 vCPUs (AMD EPYC).", "HSE06 relaxation of the host's own cell in our DFT code (20 atoms): 90 s on 8 vCPUs (AMD EPYC).", "HSE06 band edges of the host in our DFT code (20 atoms): 42 s on 8 vCPUs (Intel Xeon).", "DD-RSH-CAM single point, with a search for lower states, in our DFT code, 2 runs (60 atoms): 893 to 969 s each on 8 vCPUs (Intel Xeon).", "DD-RSH-CAM relaxation, with a search for lower states, in our DFT code, 4 runs (60 atoms): 785 to 1,910 s each on 8 vCPUs (Intel Xeon).", "DD-RSH-CAM band edges of the host in our DFT code (20 atoms): 33 s on 16 vCPUs (AMD EPYC).", "DD-RSH-CAM relaxation of the host's own cell in our DFT code (20 atoms): 147 s on 8 vCPUs (AMD EPYC).", "DD-RSH-CAM band edges of the host in our DFT code (20 atoms): 92 s on 8 vCPUs (AMD EPYC).", "HSE06 single point of a reference in our DFT code, 2 runs (1 to 2 atoms): 7 to 18 s each on 8 vCPUs (AMD EPYC).", "r²SCAN+rVV10 single point, with a search for lower states, in our DFT code, 3 runs (60 atoms): 93 to 241 s each on 8 vCPUs (Intel Xeon).", "r²SCAN+rVV10 single point of a reference in our DFT code, 2 runs (1 to 2 atoms): 7 to 10 s each on 8 vCPUs (AMD EPYC, Intel Xeon)."]}